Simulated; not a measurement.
{"step": "CH3C* → CH3* + C*", "face": "tetragonal MoSi₂(112)", "about": "Part of a network of reactions for the thermal atomic layer deposition of MoSi2 on itself. The slab was cut from the crystal at rev-vdW-DF2's lattice (a = 3.215, c = 7.867 Å), and is 8.3 Å thick, with its lowest 57% of atoms held and Si outermost. In rev-vdW-DF2 it had the lowest surface energy of 19 endings of 9 low-index faces that aren't polar, each in its smallest cell, at chemical potentials midway between those of the film's equilibria with its two neighbouring solids. In rev-vdW-DF2's tests of this slab with Cl, CO and an adatom, a finer k-mesh than the energies' moved an energy of adsorption by up to 0.02 eV (1.8%), a wider cell (where the site was the same) by 0.03 eV (2.3%), and more held layers by 0.09 eV (7.4%), where the percentages are of those energies' mean size. Its outer atoms shift off their symmetric places, in patterns that lie within 0.02 eV a cell of one another. The film is taken to be this form of the crystal, though it may grow in another, or be amorphous.", "method": "Plane-wave PAW DFT in our DFT code. rev-vdW-DF2 made the structures and vibrations, from starts that learned potentials proposed, and r²SCAN+rVV10, optB88-vdW and RPBE are single points on those structures. optB88-vdW is close kin to rev-vdW-DF2, so their agreement shows little, and RPBE has no dispersion, so it binds large fragments too weakly. A star marks what is adsorbed. Each fragment is alone in its cell on a clean face, where a film that grows is crowded and rough. Energies are electronic, with no zero-point energy unless they say so. The slab is Mo24Si60, with its lowest 48 atoms held, in a cell of 1.24 nm² by 25 Å, with a dipole correction. Its k-mesh is 2×2 shifted for structures and 3×3 for energies, which are extrapolated from a Gaussian smearing of 0.2 eV. Each energy had a search for lower electronic states. rev-vdW-DF2's also tested for a magnet, and the other methods have spin only where it found one. Wavenumbers are with the slab held still, so by the reduced mass the stretch of a bond to one of its atoms is too low, by up to about half where that atom is much the lighter. Reactants and products are each at their lowest found, and apart, from runs that aren't among those timed here. Atoms count as bonded within 1.22 times the sum of their covalent radii plus 0.1 Å, and hollows of different stacking aren't told apart.", "search": "The learned potential PET-MAD began 18 scans and 40 guesses with the bonds half made, and refined the lowest, which it also tried at 24 other places. Another learned potential climbed from 32 copies of the lowest tops. DFT tried 3 of the lowest paths, and a lower one may exist. Moves between sites and conformers are taken to be faster than the step. One calculator jumped between all these structures, which is the likely cause of any warning on its trajectory's energy.", "known_errors": ["Against 15 barriers of small molecules on Ru, Rh, Ir and NiAl, derived from measurements (three are those of functionals that match molecular beams, one of them RPBE), the mean absolute error was 0.41 eV (46% of the mean size) in rev-vdW-DF2, 0.50 (55%) in r²SCAN+rVV10, 0.35 (39%) in optB88-vdW and 0.16 (18%) in RPBE. On average rev-vdW-DF2 put the 7 from the gas 0.56 eV (77%) too low, the 5 splittings on the surface 0.29 eV (31%) too low and the 3 recombinations 0.28 eV (22%) too high. In rev-vdW-DF2, 29 differences between them of over 0.2 eV (0.87 on average) were 58% off, and 86% had the right sign. So rev-vdW-DF2 missed our pass mark (0.2 eV and 25%, with differences under 50% off and 85% right in sign). RPBE met it. Trends between faces are barely tested. No measured case had a halogen, a precursor or a large ligand, or was on Mo or a silicide.", "A random 162 steps were searched again on PET-MAD alone, about three times as hard and from another seed. In rev-vdW-DF2 its top was over 0.1 eV lower (about 14% of a typical barrier) in 24, and that much higher in 11. Only 10 of the lower ones were converged saddles that lead to the products, and those were at most 0.5 eV lower.", "As a test of the program alone, VASP made r²SCAN+rVV10 single points on the same structures for 1099 steps of smaller fragments without spin. Its barriers differed from our DFT code's by a mean 0.004 eV (0.6% of their mean size), and by at most 0.03."], "outcome": "The top is a saddle that was converged on DFT's forces, with a negative curvature along its mode. DFT relaxations from its two sides gave the structures before and after it. Those could stop at 0.05 eV/Å, so either may be a shelf and no true minimum.", "top_above_the_reactants_eV": {"rev-vdW-DF2": 2.4, "r²SCAN+rVV10": 2.56, "optB88-vdW": 2.39, "RPBE": 2.37, "range": "0.19 eV, 8% of their mean size (0.17 eV without RPBE)"}, "reaction_energy_eV": {"rev-vdW-DF2": 0.51, "r²SCAN+rVV10": 0.5, "optB88-vdW": 0.46, "RPBE": 0.44, "range": "0.07 eV, 15% of their mean size (0.05 eV without RPBE)", "signs": "agree"}, "rates": {"about": "By transition-state theory, at kT/h over the highest in free energy of the top and the two sides, with no tunnelling, diffusion or count of equivalent paths. Where two fragments meet, a constant is per site, and is to be multiplied by both coverages. The adsorbate's atoms vibrate harmonically on a rigid slab, with imaginary modes and those under 50 cm⁻¹ raised to that, which understates the entropy of what is loosely bound.", "°C": [200, 300, 400], "forward": {"rev-vdW-DF2_zero_point_change_to_the_top_eV": -0.11, "rev-vdW-DF2_prefactor_over_the_top_at_300_°C_per_s": "2.0e+13", "log10_rate_constant_per_s": {"rev-vdW-DF2": [-11.2, -6.9, -3.8], "r²SCAN+rVV10": [-12.9, -8.3, -5.0], "optB88-vdW": [-11.1, -6.8, -3.7], "RPBE": [-11.0, -6.7, -3.6], "range": [1.9, 1.6, 1.4], "range_without_RPBE": [1.8, 1.5, 1.3]}}, "backward": {"rev-vdW-DF2_zero_point_change_to_the_top_eV": -0.04, "rev-vdW-DF2_prefactor_over_the_top_at_300_°C_per_s": "7.8e+12", "log10_rate_constant_per_s": {"rev-vdW-DF2": [-6.8, -3.3, -0.9], "r²SCAN+rVV10": [-8.6, -4.8, -2.1], "optB88-vdW": [-7.3, -3.7, -1.2], "RPBE": [-7.4, -3.8, -1.3], "range": [1.8, 1.5, 1.2], "range_without_RPBE": [1.8, 1.5, 1.2]}}}, "in_rev-vdW-DF2": {"apart": {"CH3C*": "C to 1 Mo and 2 Si", "CH3*": "C to 1 Si", "C*": "C to 1 Mo and 2 Si"}, "along_the_path": {"before": {"eV_against_the_top_on_the_structures_mesh": -2.4, "parting_C1–C2_Å": 1.52, "bonded": "C to 1 Mo and 2 Si"}, "top": {"eV_against_the_top_on_the_structures_mesh": 0.0, "parting_C1–C2_Å": 2.11, "bonded": "C to 1 Mo and 2 Si; C to 1 Si"}, "after": {"eV_against_the_top_on_the_structures_mesh": -1.54, "parting_C1–C2_Å": 3.1, "bonded": "C to 1 Mo and 2 Si; C to 1 Si"}}, "at_the_top": {"bonds_to_the_slab_Å": {"C1–Si(s)": [1.79, 1.86], "C1–Mo(s)": [2.05], "C2–Si(s)": [2.11]}, "own_bonds_Å": {"C2–H3": 1.1, "C2–H4": 1.1, "C2–H5": 1.1}, "bader_charge_e": -1.92, "bader_charges_e": {"C1": -1.72, "C2": -0.37, "H3": 0.05, "H4": 0.07, "H5": 0.05}, "work_function_eV": {"clean": 4.58, "with_it": 4.22}, "d_band_centre_of_the_bonded_atoms_when_clean_eV": -0.28, "largest_move_of_a_slab_atom_Å": 0.51, "wavenumbers_cm-1": "451i 76 143 310 359 403 674 712 802 1129 1352 1393 2937 3026 3054", "structure_Å": "C1 0.00 0.00 0.39; C2 1.13 0.09 2.17; H3 1.62 1.01 2.51; H4 0.10 0.08 2.53; H5 1.63 -0.83 2.51; Mo(s) -0.04 -1.40 -1.10; Si(s) -1.03 1.23 -0.40; Si(s) 1.85 0.12 0.18"}}, "doubts": ["Some of these results are doubtful; see the notes after them."], "notes_on_the_results": {"doubts": ["C* moves distant atoms of the slab by up to 0.43 Å, so its energy may include a change of the face itself."]}, "run_times": ["a search for a fragment's poses with the learned potential PET-MAD (89 atoms): 157 s on 16 vCPUs (AMD EPYC).", "a search for a step's saddles with the learned potential PET-MAD (89 atoms): 1,041 s on 16 vCPUs (AMD EPYC).", "rev-vdW-DF2 search for a saddle and its ends in our DFT code, with the learned potential PET-MAD choosing the steps (89 atoms): 1,232 s on 16 vCPUs (AMD EPYC).", "rev-vdW-DF2 relaxation of a slab in our DFT code (84 atoms): 23 s on 16 vCPUs (AMD EPYC).", "rev-vdW-DF2 single point on a slab in our DFT code, with a search for lower electronic states, 3 runs (84 to 89 atoms): 16 to 262 s each on 16 vCPUs (AMD EPYC).", "r²SCAN+rVV10 single point on a slab in our DFT code, with a search for lower electronic states, 2 runs (84 to 89 atoms): 92 to 182 s each on 16 vCPUs (AMD EPYC).", "optB88-vdW single point on a slab in our DFT code, with a search for lower electronic states, 2 runs (84 to 89 atoms): 29 to 48 s each on 16 vCPUs (AMD EPYC).", "RPBE single point on a slab in our DFT code, with a search for lower electronic states, 2 runs (84 to 89 atoms): 28 to 41 s each on 16 vCPUs (AMD EPYC).", "searches for saddles and their ends with a learned potential, and not DFT (89 atoms): 46 s on one shared H100.", "rev-vdW-DF2 force constants of an adsorbate by finite differences in our DFT code (89 atoms): 599 s on 16 vCPUs (AMD EPYC)."]}